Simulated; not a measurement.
{"formula": "AgPtAsS2", "space_group": "Cmc2_1", "property": "Seebeck coefficient against doping and temperature", "of": {"carriers": "electrons"}, "method": {"name": "Boltzmann equation at a constant relaxation time, on HSE06's bands with spin–orbit coupling, as our own script fitted them to its levels and r²SCAN's", "program": "The DFT code and BoltzTraP2 26.3.1", "known_error": "In our tests on 16 doped crystals with gaps under 1 eV in r²SCAN, it missed 66 measured coefficients by 20 μV/K in the median, and nine in ten by under 70. Our checks add no k-points between the lines that a note describes, so a value can occasionally be off by several times what they show, above all where many bands cross near an edge, as in a supercell."}, "notes": ["Each mass is that of one parabolic band with as many electrons and the same conductivity or Seebeck coefficient. Those are of the electrons alone, and count the undoped crystal's own among them.", "The values without an axis are for grains of all orientations side by side.", "While one sign of carrier conducts, the coefficient depends on how the relaxation time changes with energy, and not on its length. The second set of values has scattering in proportion to the density of states, which in doped crystals missed measurements by more, nearly always falling short, and sometimes had the wrong sign.", "Doping only moves the Fermi level in the static crystal's bands, which is crude at 10²¹ per cm³. Phonon drag and polarons are left out, and whether the crystal can be so doped or so heated isn't calculated.", "The remaining notes are on the crystal's structure and ground state.", "r²SCAN puts Cu's and Ag's filled d levels too high, so such a compound's gap is typically 0.6 to 1.1 eV too narrow, and can close."], "caution": "Some of these results are doubtful; see the notes after them.", "values": {"net_doping_per_cm3": [1e+18, 1e+19, 1e+20, 1e+21], "seebeck_coefficient_microvolt_per_K": {"300 K": [-426, -239, -112, -50], "600 K": [-566, -375, -206, -92], "900 K": [-323, -450, -276, -127]}, "seebeck_coefficient_with_scattering_by_density_of_states_microvolt_per_K": {"300 K": [-356, -166, -27, 1], "600 K": [-454, -262, -90, -8], "900 K": [-157, -320, -151, -29]}, "seebeck_coefficient_by_axis_microvolt_per_K": {"a": {"300 K": [-428, -240, -117, -56], "600 K": [-573, -384, -215, -100], "900 K": [-222, -454, -286, -135]}, "b": {"300 K": [-427, -239, -114, -50], "600 K": [-569, -377, -208, -91], "900 K": [-369, -452, -275, -123]}, "c": {"300 K": [-424, -237, -105, -43], "600 K": [-558, -365, -195, -83], "900 K": [-429, -443, -264, -121]}}, "conductivity_over_relaxation_time_1e18_per_ohm_m_s": {"300 K": [0.084, 0.83, 7.6, 47], "600 K": [0.071, 0.7, 6.4, 43], "900 K": [0.13, 0.56, 5.2, 38]}, "conductivity_over_relaxation_time_by_axis_1e18_per_ohm_m_s": {"a": {"300 K": [0.09, 0.89, 8.3, 58], "600 K": [0.079, 0.78, 7.3, 54], "900 K": [0.17, 0.66, 6.1, 48]}, "b": {"300 K": [0.066, 0.65, 6.0, 38], "600 K": [0.056, 0.55, 5.1, 35], "900 K": [0.097, 0.45, 4.1, 31]}, "c": {"300 K": [0.097, 0.95, 8.5, 45], "600 K": [0.078, 0.76, 6.8, 41], "900 K": [0.12, 0.58, 5.3, 36]}}, "undoped_seebeck_coefficient_microvolt_per_K": {"300 K": -309, "600 K": -177, "900 K": -141}, "undoped_seebeck_coefficient_with_scattering_by_density_of_states_microvolt_per_K": {"300 K": -389, "600 K": -77, "900 K": 10}, "undoped_seebeck_coefficient_by_axis_microvolt_per_K": {"a": {"300 K": 64, "600 K": 26, "900 K": -14}, "b": {"300 K": -430, "600 K": -261, "900 K": -206}, "c": {"300 K": -784, "600 K": -443, "900 K": -304}}, "undoped_conductivity_over_relaxation_time_1e18_per_ohm_m_s": {"300 K": 2.7e-06, "600 K": 0.0062, "900 K": 0.11}, "undoped_conductivity_over_relaxation_time_by_axis_1e18_per_ohm_m_s": {"a": {"300 K": 3.8e-06, "600 K": 0.0087, "900 K": 0.16}, "b": {"300 K": 2e-06, "600 K": 0.0045, "900 K": 0.08}, "c": {"300 K": 2.4e-06, "600 K": 0.0053, "900 K": 0.091}}, "undoped_carriers_of_each_sign_per_cm3": {"300 K": 20000000000000.0, "600 K": 5.2e+16, "900 K": 1.2e+18}, "fermi_level_above_the_conduction_band_bottom_eV": {"300 K": [-0.06, 0.01, 0.11, 0.29], "600 K": [-0.19, -0.07, 0.07, 0.27], "900 K": [-0.32, -0.19, 0.0, 0.24]}, "conductivity_mass_in_electron_masses": {"300 K": [0.33, 0.34, 0.37, 0.6], "600 K": [0.4, 0.4, 0.44, 0.65], "900 K": [0.51, 0.51, 0.54, 0.73]}, "seebeck_mass_in_electron_masses": {"300 K": [0.59, 0.62, 0.89, 1.7], "600 K": [0.9, 0.92, 1.1, 1.6], "900 K": [1.2, 1.2, 1.3, 1.6]}, "highest_power_factor_over_relaxation_time_1e10_W_per_m_K2_s": {"300 K": 12, "600 K": 38, "900 K": 63}, "doping_at_that_power_factor_per_cm3": {"300 K": 5e+20, "600 K": 6e+20, "900 K": 8e+20}, "seebeck_coefficient_at_that_power_factor_microvolt_per_K": {"300 K": -67, "600 K": -112, "900 K": -142}, "with_a_coefficient_of_at_least_100_microvolt_per_K": {"highest_power_factor_over_relaxation_time_1e10_W_per_m_K2_s": {"300 K": 10}, "doping_at_that_power_factor_per_cm3": {"300 K": 1e+20}, "seebeck_coefficient_at_that_power_factor_microvolt_per_K": {"300 K": -100}}, "gap_of_these_bands_eV": 0.69}, "structure": {"cell": {"a": 3.789, "b": 17.255, "c": 5.93}, "sites": [["Ag", "4a", 0, 0.0373, 0], ["Pt", "4a", 0, 0.316, 0.0099], ["As", "4a", 0, 0.2676, 0.4019], ["S", "4a", 0, 0.0989, 0.6107], ["S", "4a", 0, 0.3695, 0.6374]], "relaxed_in": "r²SCAN", "starting_structure": "a calculated one, made by putting other elements into a structure from the Materials Project or the Crystallography Open Database and relaxing it with the learned potential PET-OMat"}, "ground_state": {"method": "r²SCAN", "program": "dft", "energy_above_hull_meV_per_atom": 0, "magnetic_order": "none"}, "notes_on_the_results": {"notes": ["The bands are r²SCAN's, corrected by a fit to HSE06's own levels at 42 k-points. Near the edges the fit misses a point that is left out of it by about 4 meV, on average.", "The bands have a gap of 0.69 eV, against a gap of 0.21 eV in r²SCAN with spin–orbit coupling. HSE06 was made self-consistent on a thin k-mesh, which can widen a narrow gap by about 0.05 eV.", "Within 0.3 eV of their bottom, the conduction bands have minima at a point near k = (0.34, 0.01, 0.38) (4 valleys, in one spin–orbit branch), at a point near k = (0, 1, 0.38) (2 valleys, 0.08 eV higher), at a point near k = (0.34, 0.01, 0.4) (4 valleys, in one spin–orbit branch, 0.12 eV higher), at a point near k = (0.32, 0.99, 0) (2 valleys, in one spin–orbit branch, 0.17 eV higher) and further off at other points. Here k is in the reciprocal axes of the conventional cell. Valleys with a barrier of under 15 meV between them count as one. Where the coupling parts the spins, a valley that is named for a point may lie beside it. Where two bands cross, the interpolation can make the crossing look like a valley.", "The sums count the calculated bands' states within 1.2 eV of the band edges, with BoltzTraP2's limit on the Fermi function's argument (fd._FD_XMAX) set to 60. For the second set, our script finds the mean squared velocity at each energy in bins of 0.005 meV, on up to eight randomly shifted k-meshes.", "BoltzTraP2 interpolated the bands from 1,031 k-points that symmetry leaves distinct, and misses further points near the edges by about 1 meV. The crystal's lattice planes lie up to 8.6 Å apart, so each k-point near a band edge was put on a line of 16 across the zone, at right angles to those planes. As a check, the sums were repeated with lines of half as many, and with a Fourier series that is smoother from one line to the next, each time with other random shifts. That changes the given tables of Seebeck coefficients and conductivities by 1% or less, with a coefficient's size taken as at least 86 μV/K and at most 500.", "The undoped crystal's own electrons and holes change the coefficient by 10 μV/K or more up to 10¹⁹ per cm³ at 900 K, and the second set's often at heavier doping and lower temperature too. Those values hang on the gap, and on giving electrons and holes the same relaxation time.", "The undoped values hang on the gap, and the coefficient above all on the assumption that electrons and holes have the same relaxation time. At 900 K the two sets disagree even in its sign, so the bands alone don't settle it. At 300 and 600 K they hold only for a perfect crystal, since a real one's defects can outnumber so few carriers.", "The highest power factor is sought among the dopings of 10¹⁷ to 10²¹ per cm³ that give the coefficient the carriers' own sign, and leave the Fermi level within 0.5 eV of the gap. At 300 K its coefficient is under 100 μV/K in size, so the carriers' own conduction of heat would leave a poor thermoelectric."]}, "run_times": {"this_property": ["r²SCAN+SOC single point with band energies, 9 runs (10 atoms, 135 k-points): from 13 s (bands at 4 k-points) to 39 s (bands at 88 k-points) on 16 vCPUs (AMD EPYC), summing to 3.8 min.", "Gaussian-process model of a hybrid's correction to the bands, 3 runs: 2 s each on 4 vCPUs (AMD EPYC), summing to 6 s.", "HSE06+SOC single point with band energies, 3 runs (10 atoms, 36 k-points, light settings): from 1.9 min (bands at 9 k-points) to 2.8 min (bands at 12 k-points) on 16 vCPUs (AMD EPYC), summing to 7.0 min.", "r²SCAN+SOC single point with band energies, 6 runs (10 atoms, 135 k-points): from 61 s to 1.9 min (both of those: bands at 117 k-points) on 16 vCPUs (Intel Xeon), summing to 8.0 min.", "BoltzTraP2, band interpolation and Boltzmann transport, 3 runs (10 atoms, 14 bands): from 21 s to 24 s (both of those: 1,031 irreducible k-points) on 4 vCPUs (AMD EPYC), summing to 67 s.", "BoltzTraP2, band interpolation and search for valleys (10 atoms, 14 bands, 339 irreducible k-points): 5 s on 4 vCPUs (AMD EPYC).", "Together these used 5.1 vCPU-hours."]}}